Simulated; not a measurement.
{"formula": "C7H13CoN6", "space_group": "P2_1/m", "property": "band gap", "method": {"name": "HSE06, without phonons or spin–orbit coupling, but for the values that name the coupling", "program": "dft", "known_error": "In our tests on crystals of molecules or rare-gas atoms, HSE06's gap was 2 to 4.6 eV narrower than our G₀W₀'s and 3.8 narrower than one measured band gap, though 0.3 above one edge of absorption."}, "notes": ["If this gap lies between the filled and the empty d levels of Co, HSE06 may overstate it, since in pyrite it sets such levels over 1 eV farther apart than GW does (Zhang and Jiang, 2021, Front. Chem. 9, 747972).", "Coordinates of k are in the reciprocal axes of the conventional cell."], "values": {"band_gap_eV": 6.03, "gap_type": "direct", "valence_top_at": "zone-boundary point k = (0, 0, 0.5)", "conduction_bottom_at": "zone-boundary point k = (0, 0, 0.5)", "least_direct_gap_eV": 6.03, "band_gap_with_spin_orbit_eV": 6.02}, "structure": {"cell": {"a": 6.448, "b": 12.319, "c": 7.22, "beta": 115.86}, "sites": [["Co", "2e", 0.1411, 0.25, 0.4876], ["C", "2e", 0.338, 0.25, 0.7652], ["C", "4f", -0.0159, 0.6478, 0.8974], ["C", "4f", 0.0513, 0.6493, 0.4784], ["C", "4f", 0.2673, 0.1186, 0.2229], ["N", "2e", 0.4747, 0.25, 0.9363], ["N", "2e", 0.9646, 0.25, 0.1843], ["N", "4f", 0.1793, 0.5907, 0.4545], ["N", "4f", 0.3275, 0.1333, 0.4441], ["H", "2e", 0.7895, 0.25, 0.1368], ["H", "4f", 0.0324, 0.6553, 0.0622], ["H", "4f", 0.0913, 0.5852, 0.8752], ["H", "4f", 0.2887, 0.0619, 0.4947], ["H", "4f", 0.2968, 0.0343, 0.1933], ["H", "4f", 0.3782, 0.1694, 0.1813], ["H", "4f", 0.5021, 0.1424, 0.5223]], "relaxed_in": "r²SCAN+rVV10", "starting_structure": "a measured one from the Crystallography Open Database"}, "ground_state": {"method": "r²SCAN+rVV10", "program": "dft", "energy_above_hull_meV_per_atom": 139, "band_gap_eV": 3.96, "magnetic_order": "none"}, "notes_on_the_results": {"notes": ["The gap with spin–orbit coupling is HSE06's, less the 0.01 eV that the coupling takes from the gap in r²SCAN on this structure.", "The remaining notes are on the crystal's structure and ground state.", "Its volume ends 5% smaller than in the measured structure from which it began. The calculation leaves out thermal and zero-point expansion."]}, "run_times": {"this_property": ["HSE06 single point with band energies (54 atoms, 12 k-points, bands at 9 k-points): 48 s on 16 vCPUs (Intel Xeon).", "r²SCAN single point, 2 runs (54 atoms): 6 s (20 k-points) and 9 s (90 k-points) on 16 vCPUs (AMD EPYC).", "r²SCAN single point with band energies, 3 runs (54 atoms, 20 k-points): from 11 s (bands at 10 k-points) to 32 s (bands at 81 k-points) on 16 vCPUs (Intel Xeon), summing to 73 s.", "r²SCAN+SOC single point with band energies (54 atoms, 20 k-points, with a search for the band edges over many further k-points): 39 s on 16 vCPUs (Intel Xeon).", "Together these used 47 vCPU-minutes.", "Of these, the runs added for a study of the band edges with spin–orbit coupling (methods run: r²SCAN, r²SCAN+SOC) used 34 vCPU-minutes.", "A calculation may also rest on runs that weren't added for it."]}}